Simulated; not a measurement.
{"formula": "C12H12Br3N2Sb", "space_group": "P-1", "property": "band gap under pressure", "method": {"name": "r²SCAN+rVV10, from cells of slightly less and more volume with the shape and atoms relaxed, at 0 K", "program": "dft", "known_error": "In our tests of r²SCAN on nine mostly stiff crystals without moments, the gap's dE/d ln V was on average 1.0 eV from the measured one and its dE/dP 7 meV per GPa, though a soft crystal's error per GPa can be many times that."}, "notes": ["Its molecules, chains or layers are only weakly bound to one another, so the modulus, and any slope per GPa, is rough.", "The slopes leave out spin–orbit coupling, which can change them.", "The remaining notes are on the crystal's structure and ground state.", "The gap in r²SCAN+rVV10 is typically 20 to 30% too narrow, by our tests."], "values": {"gap_slope_with_pressure_meV_per_GPa": -250, "gap_slope_with_log_volume_eV": 2.76, "least_direct_gap_slope_with_log_volume_eV": 2.76, "hydrostatic_bulk_modulus_GPa": 11.1}, "structure": {"cell": {"a": 8.821, "b": 9.443, "c": 10.372, "alpha": 68.94, "beta": 70.04, "gamma": 79.62}, "sites": [["N", "2i", 0.1111, 0.1257, 0.2132], ["N", "2i", 0.2481, 0.243, 0.7341], ["H", "2i", 0.0328, 0.6894, 0.8691], ["H", "2i", 0.1014, 0.4294, 0.6594], ["H", "2i", 0.149, 0.5018, 0.1026], ["H", "2i", 0.2652, 0.9538, 0.2973], ["H", "2i", 0.2889, 0.6183, 0.6212], ["H", "2i", 0.2915, 0.491, 0.3693], ["H", "2i", 0.4062, 0.0694, 0.8105], ["H", "2i", 0.4134, 0.5498, 0.1039], ["H", "2i", 0.392, 0.7562, 0.2226], ["H", "2i", 0.4351, 0.3349, 0.3998], ["H", "2i", 0.4603, 0.1287, 0.2729], ["H", "2i", 0.4412, 0.6055, 0.8678], ["C", "2i", 0.0785, 0.2759, 0.1601], ["C", "2i", 0.18, 0.3809, 0.1444], ["C", "2i", 0.2148, 0.3932, 0.6847], ["C", "2i", 0.2463, 0.0758, 0.2515], ["C", "2i", 0.3213, 0.33, 0.1845], ["C", "2i", 0.3203, 0.4976, 0.663], ["C", "2i", 0.3536, 0.1737, 0.2382], ["C", "2i", 0.3865, 0.1919, 0.7673], ["C", "2i", 0.4149, 0.4475, 0.3253], ["C", "2i", 0.4342, 0.436, 0.1758], ["C", "2i", 0.4669, 0.4459, 0.693], ["C", "2i", 0.4977, 0.2891, 0.7485], ["Sb", "2i", 0.0655, 0.051, 0.7736], ["Br", "2i", 0.0252, 0.7514, 0.4424], ["Br", "2i", 0.203, 0.8176, 0.021], ["Br", "2i", 0.2965, 0.9269, 0.6016]], "relaxed_in": "r²SCAN+rVV10", "starting_structure": "a measured one from the Crystallography Open Database"}, "ground_state": {"method": "r²SCAN+rVV10", "program": "dft", "energy_above_hull_meV_per_atom": 186, "band_gap_eV": 2.67, "band_gap_with_spin_orbit_eV": 2.64, "magnetic_order": "none"}, "notes_on_the_results": {"notes": ["With 2% less and more volume (steps of 0.02 in ln V), and the shape and atoms relaxed, the pressure changes by +0.24 and −0.21 GPa, which is a bulk modulus of 11.1 GPa. Each 1% of volume changes a by 0.26%, b by 0.06% and c by 0.48%, and the angles too.", "The r²SCAN+rVV10 gap changes by −56 meV when squeezed and by +54 meV when stretched, so dE/d ln V is 2.76 eV and dE/dP is −249.6 meV per GPa.", "The gap stays direct, so the least direct gap has nearly the same slope."]}, "run_times": {"this_property": ["r²SCAN+rVV10 relaxation in a fixed cell, 11 runs (60 atoms, 60 k-points): from 27 s (1 step) to 2.3 min (10 steps) on 16 vCPUs (AMD EPYC), summing to 17 min.", "r²SCAN+rVV10 single point with band energies, 3 runs (60 atoms, 12 k-points, bands at 65 k-points): 27 to 28 s each on 16 vCPUs (AMD EPYC), summing to 83 s.", "Together these used 4.8 vCPU-hours."]}}